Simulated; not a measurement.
{"formula": "C4H2N2O2STl2", "space_group": "P2_1/c", "property": "orbital make-up of the electronic states", "method": {"name": "r²SCAN+rVV10, with Löwdin's projections of the states", "program": "our DFT code", "known_error": "In our tests on 61 crystals, our DFT code and VASP agreed within 0.05 eV on a centre and 1 point on a share nine times in ten, but another choice of orbitals often changes a share by 10 to 60% of itself, and typically moves a centre by 0.1 eV, or by 0.3 for an early metal's d and 0.7 for a metal's p."}, "notes": ["Our DFT code projects the states on free atoms' orbitals, made orthogonal by Löwdin's method, and our own script averages over energy, so counts and shares are approximate.", "A shell's centre is the mean energy of the middle 80% of its filled states, over all its element's atoms, and its marks are the means around their 10% and 90% points. Its count includes its share of the bonds, so a formally empty shell has one too.", "Energies are from the valence-band top, and states are counted down to −12 eV, or −17 for Tl 6s. A shell may have gaps between its marks, so its centre is a mean and needn't be a level. Weight in a distant band can pull a mark far out, and the centre too.", "The shares of the highest filled and the lowest empty state are means over any states that are degenerate with them. Those within 0.3 eV can differ, since a flatter band nearby can outweigh that state.", "The rest of the states lies in shells that aren't named, such as most elements' outer s, or in no orbital, as between the atoms.", "These states are calculated without spin–orbit coupling, which would split Tl 6p.", "The remaining notes are on the crystal's structure and ground state.", "The gap in r²SCAN+rVV10 is typically 20 to 30% too narrow, by our tests.", "With spin–orbit coupling a gap in r²SCAN+rVV10 is usually too narrow, so it needn't be nearer the real one than the gap without."], "caution": "Some of these results are doubtful; see the notes after them.", "structure": {"cell": {"a": 3.756, "b": 12.748, "c": 15.081, "beta": 98.45}, "sites": [["Tl", "4e", 0.0665, 0.1721, 0.0581], ["Tl", "4e", 0.0719, 0.0971, 0.3996], ["C", "4e", 0.4115, 0.5241, 0.2961], ["C", "4e", 0.4342, 0.0515, 0.8644], ["C", "4e", 0.4466, 0.6033, 0.8044], ["C", "4e", 0.4854, 0.6561, 0.6527], ["O", "4e", 0.3262, 0.6198, 0.3072], ["O", "4e", 0.4578, 0.7305, 0.5966], ["N", "4e", 0.4328, 0.6786, 0.7402], ["N", "4e", 0.4844, 0.0042, 0.7123], ["H", "4e", 0.3872, 0.7556, 0.7566], ["H", "4e", 0.3753, 0.0306, 0.9302], ["S", "4e", 0.3775, 0.638, 0.9113]], "relaxed_in": "r²SCAN+rVV10", "starting_structure": "a measured one from the Crystallography Open Database"}, "values": {"filled_shells": {"Tl 6s": {"electrons_per_atom": 1.9, "centre_eV": -3.55, "lower_mark_eV": -6.3, "upper_mark_eV": -0.8}, "Tl 6p": {"electrons_per_atom": 0.7, "centre_eV": -3.5, "lower_mark_eV": -7.9, "upper_mark_eV": -0.7}, "C 2p": {"electrons_per_atom": 2.3, "centre_eV": -6.03, "lower_mark_eV": -10.2, "upper_mark_eV": -1.2}, "O 2p": {"electrons_per_atom": 4.7, "centre_eV": -3.68, "lower_mark_eV": -7.4, "upper_mark_eV": -1.0}, "N 2p": {"electrons_per_atom": 3.7, "centre_eV": -5.67, "lower_mark_eV": -11.1, "upper_mark_eV": -1.4}, "H 1s": {"electrons_per_atom": 0.6, "centre_eV": -7.41, "lower_mark_eV": -10.4, "upper_mark_eV": -4.7}, "S 3p": {"electrons_per_atom": 4.3, "centre_eV": -2.11, "lower_mark_eV": -5.8, "upper_mark_eV": -0.4}}, "shares_within_0.3_eV_of_the_valence_band_top_percent": {"S 3p": 34, "C 2p": 25, "O 2p": 15, "Tl 6s": 11, "N 2p": 9, "Tl 6p": 4, "the rest": 2}, "shares_within_0.3_eV_of_the_conduction_band_bottom_percent": {"C 2p": 43, "Tl 6p": 34, "N 2p": 12, "O 2p": 3, "S 3p": 2, "Tl 6s": 1, "the rest": 6}, "shares_of_the_highest_filled_state_percent": {"S 3p": 37, "C 2p": 29, "O 2p": 14, "N 2p": 9, "Tl 6s": 7, "Tl 6p": 2, "the rest": 2}, "shares_of_the_lowest_empty_state_percent": {"C 2p": 46, "Tl 6p": 36, "N 2p": 11, "O 2p": 1, "S 3p": 1, "Tl 6s": 1, "the rest": 4}}, "ground_state": {"method": "r²SCAN+rVV10", "program": "our DFT code", "energy_above_hull_meV_per_atom": 117, "magnetic_order": "none"}, "notes_on_the_results": {"notes": ["What a shell has below the lowest energy that is counted, as in the 2s bands of N, O and F, is left out, so its count can be short. That limit may run through a band here, so the marks and centres of C 2p, N 2p and H 1s may depend on it.", "The remaining notes are on the crystal's structure and ground state.", "The ground state's band edges weren't searched for again with spin–orbit coupling, so its gap with that may be too wide."]}, "run_times": {"this_property": ["Our DFT code, r²SCAN+rVV10 single point with density of states (52 atoms, 63 k-points, 300-point k-mesh for the density of states): 2.2 min on 16 vCPUs (AMD EPYC)."]}}